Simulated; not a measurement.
{"formula": "BaNb7O9", "space_group": "P4/mmm", "property": "electron–phonon coupling and superconductivity", "method": {"name": "Harmonic phonons and their coupling to the electrons by linear response in r²SCAN, without spin–orbit coupling, and then the isotropic Eliashberg equations, with an assumed μ* of 0.13, the conventional value (arXiv:cond-mat/9604124), which we take at the phonons' root mean square energy", "program": "dft", "known_error": "In our tests on 39 superconductors it gave 0.3 to 5.5 times the measured transition temperature, and typically 1.3 times, on 20 its λ was typically 1.5 times the value inferred from experiment, and a few metals that hardly superconduct, or don't, got transitions of up to 12 K."}, "notes": ["The mesh of phonons stands for a supercell 12 Å wide. The electrons' smearing of 0.4 eV, with which the phonons were calculated, can hide a weak charge-density wave. For the sums over the Fermi surface, the phonons and their coupling were interpolated onto a much denser mesh.", "The anisotropic transition temperature is from equations that let the gap vary over the Fermi surface, and follow the density of states away from the Fermi level.", "A transition temperature of zero means that none was found down to 0.1 K."], "caution": "Some of these results are doubtful; see the notes after them.", "values": {"electron_phonon_coupling_lambda": 0.3, "lambda_by_the_element_that_moves": {"Ba": 0.01, "Nb": 0.21, "O": 0.09}, "three_lowest_branches_share_of_lambda_percent": 2, "most_strongly_coupled_share_of_the_zone_that_gives_half_of_lambda_percent": 43, "superconducting_temperature_K": 0.0, "superconducting_temperature_at_other_mu_star_K": {"0.10": 0.16, "0.16": 0}, "superconducting_temperature_anisotropic_K": 0.14, "sommerfeld_coefficient_with_phonon_enhancement_mJ_per_K2_per_mol_of_formula_units": 11, "states_of_both_spins_at_fermi_level_per_eV_per_atom": 0.2, "plasma_energy_eV": 3.0, "root_mean_square_fermi_speed_1e6_m_per_s": 0.46, "coupling_weighted_logarithmic_mean_phonon_energy_meV": 28, "coupling_weighted_root_mean_square_phonon_energy_meV": 34, "lambda_times_mean_square_phonon_energy_meV2": 350, "phonon_energy_below_which_half_of_lambda_lies_meV": 26, "highest_phonon_energy_meV": 79}, "structure": {"cell": {"a": 4.201, "c": 12.443}, "sites": [["Ba", "1a", 0, 0, 0], ["Nb", "1d", 0.5, 0.5, 0.5], ["Nb", "2h", 0.5, 0.5, 0.1684], ["Nb", "4i", 0, 0.5, 0.3285], ["O", "1c", 0.5, 0.5, 0], ["O", "2e", 0, 0.5, 0.5], ["O", "2g", 0, 0, 0.3345], ["O", "4i", 0, 0.5, 0.1608]], "relaxed_in": "r²SCAN", "starting_structure": "a measured one from the Crystallography Open Database"}, "ground_state": {"method": "r²SCAN", "program": "dft", "energy_above_hull_meV_per_atom": 0, "magnetic_order": "none"}, "notes_on_the_results": {"notes": ["With an eighth of the points on the mesh for the Fermi surface, λ comes out within 1%. The full mesh's density of states is within 3% of the converged one. The phonons' own mesh wasn't refined. The phonons were calculated directly at none of the wavevectors that would double the primitive cell, so an instability there could be missed."]}, "run_times": {"this_property": ["r²SCAN single point, 2 runs (17 atoms): 7 s (50 k-points) and 30 s (392 k-points) on 4 vCPUs (AMD EPYC).", "r²SCAN relaxation (17 atoms, 243 k-points, 5 steps): 9 s on 16 vCPUs (AMD EPYC).", "r²SCAN DFPT electron–phonon coupling with its ground state, Boltzmann resistivity and Eliashberg equations (17 atoms, 243 k-points, 9-point q-mesh, 4,608-point fine k- and q-mesh): 2.9 h on 60 vCPUs (Intel Xeon).", "Together these used 177 vCPU-hours."]}}